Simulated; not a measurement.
{"formula": "BaNiScS3", "space_group": "Cmcm", "property": "Bader charges", "method": {"name": "r²SCAN, with Bader's analysis of the density", "program": "our DFT code", "known_error": "In our tests on over 100 crystals, our DFT code's and VASP's mean charges of an element differed by 0.01 e in the median, and by about 0.3 e at most, in perchlorates, where our DFT code's match a calculation with all the electrons."}, "notes": ["A Bader charge is not an oxidation state: in a salt it's usually smaller, and in an alloy it also counts how the atoms share the space.", "Our own script averages the atoms' charges, and gives any maximum of the density on a bond between two like atoms of a non-metal or metalloid to those atoms.", "Electrons between the atoms, as in an electride, count as an atom's unless the density has a maximum there.", "The remaining notes are on the crystal's structure and ground state.", "Without a U, r²SCAN can turn an insulating sulfide or selenide with moments into a metal, as r²SCAN did GaV₄S₈ in our tests, though most such metals had no gap in HSE06 either.", "r²SCAN can give a metal moments that are too large, or that the real one lacks, and can choose the wrong order."], "caution": "The crystal's structure or ground state is in some doubt; see the notes after the results.", "structure": {"cell": {"a": 3.87, "b": 13.431, "c": 9.748}, "sites": [["Ba", "4c", 0, 0.2571, 0.25], ["Ni", "4c", 0, 0.5297, 0.25], ["Sc", "4a", 0, 0, 0], ["S", "4c", 0, 0.9392, 0.25], ["S", "8f", 0, 0.3739, 0.5579]], "relaxed_in": "r²SCAN", "starting_structure": "a calculated one from the Alexandria database"}, "values": {"mean_charges_e": {"Ba": 1.47, "Ni": 0.45, "Sc": 1.83, "S": -1.25}, "mean_basin_volumes_Å3": {"Ba": 25.2, "Ni": 12.4, "Sc": 10.2, "S": 26.3}}, "ground_state": {"method": "r²SCAN", "program": "our DFT code", "energy_above_hull_meV_per_atom": 25, "magnetic_order": "antiferromagnetic", "kind_of_order_is_decided_in_this_method": false}, "notes_on_the_results": {"notes": ["The remaining notes are on the crystal's structure and ground state.", "The magnetic order is undecided, since the lowest states are too close to rank with confidence.", "In its magnetic order, a distortion strains the crystal by up to 0.8% and shifts atoms by up to 0.08 Å, which is averaged out in the structure that is given."]}, "run_times": {"this_property": ["Our DFT code, r²SCAN single point with Bader charges (24 atoms, 225 k-points, spin-polarised): 1.9 min on 16 vCPUs (AMD EPYC)."]}}